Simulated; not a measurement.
{"formula": "Cs2Hg3I8", "space_group": "Cm", "property": "relaxed structure and ground state", "method": {"name": "LDA", "program": "dft", "in_general": "The crystal is relaxed with density functional theory in a plane-wave PAW code, using LDA, the local density approximation, with spin. DFT starts from a learned potential's guess (PET-MAD or PET-OMat) where that lies near the starting structure, and from the starting structure too where the guess goes far. A few collinear magnetic orders are tried wherever a moment survives, and the relaxation keeps the starting symmetry unless such an order lowers it. All this is at 0 K, for perfectly ordered crystals, without zero-point energy, spin–orbit coupling, a Hubbard U or long-range dispersion forces.", "caveats": ["Spin–orbit coupling, which is left out, may narrow this gap. In our tests on 207 iodides, pooled over methods from PBE and r²SCAN to hybrids and G₀W₀, it took 0.2 eV off the gap in the median, and up to 0.5.", "Its PAW files were made for PBE, and in tests two programs' LDA formation energies typically differed by 0.01 eV per atom, and by 0.02 in oxides."]}, "values": {"volume_Å3_per_atom": 40.96, "density_g_per_cm3": 5.87, "formation_energy_eV_per_atom": -0.684, "band_gap_eV": 1.49, "least_direct_gap_eV": 1.49, "magnetic_order": "none"}, "structure": {"cell": {"a": 7.175, "b": 21.268, "c": 7.423, "beta": 109.92}, "sites": [["Cs", "4b", 0, 0.1306, 0], ["Hg", "2a", 0.2279, 0, 0.5468], ["Hg", "4b", 0.3629, 0.1951, 0.6313], ["I", "2a", 0.3238, 0, 0.9315], ["I", "2a", 0.8644, 0, 0.2755], ["I", "4b", 0.0087, 0.3069, 1.0181], ["I", "4b", 0.4442, 0.3115, 0.4881], ["I", "4b", 0.471, 0.0951, 0.4508]], "relaxed_in": "LDA", "starting_structure": "a calculated one from the Materials Project", "before_relaxation": {"space_group": "Cm", "cell": {"a": 7.494, "b": 22.362, "c": 7.89, "beta": 109.2}, "sites": [["Cs", "4b", 0, 0.1328, 0], ["Hg", "2a", 0.2146, 0, 0.5385], ["Hg", "4b", 0.3611, 0.1924, 0.6295], ["I", "2a", 0.3013, 0, 0.9017], ["I", "2a", 0.8767, 0, 0.2675], ["I", "4b", 0.0023, 0.3075, 0.9974], ["I", "4b", 0.451, 0.306, 0.4931], ["I", "4b", 0.4538, 0.0957, 0.4472]]}}, "notes_on_the_results": {"notes": ["Relaxed Cs₂Hg₃I₈: space group Cm, 13 atoms in the primitive cell, 40.96 Å³ per atom, 5.87 g/cm³", "Neighbours: Cs has 9 I (8 at 3.75 to 3.97 and 1 at 4.59 Å) and 5 Hg at 4.51 to 4.73 Å [2 more I at 5.46 to 5.50 Å]. Hg1 and Hg2 have 4 I at 2.70 to 2.91 Å [HgI₄, with angles of 88 to 129°]. I1 and I2 have 1 Hg at 2.70 Å and 2 Cs at 3.77 Å. I3 has 1 Hg at 2.70 Å and 3 Cs (1 at 3.75, 1 at 3.81 and 1 at 3.84 Å). I4 has 2 Hg at 2.83 Å (98° apart) and 2 Cs at 3.88 and 3.97 Å. I5 has 2 Hg at 2.76 and 2.91 Å (97° apart) and 2 Cs at 3.93 and 4.59 Å.", "Formation energy: −0.684 eV per atom, from bcc Cs (space group Im-3m), solid Hg (space group R-3m) and solid I₂ (space group Cmce).", "Magnetism: no moments survive from a start with parallel spins.", "Band gap (LDA): 1.49 eV, direct, at Γ. Spin–orbit coupling, which is left out, may narrow this gap. In our tests on 207 iodides, pooled over methods from PBE and r²SCAN to hybrids and G₀W₀, it took 0.2 eV off the gap in the median, and up to 0.5."]}, "run_times": {"this_calculation": ["LDA single point (13 atoms, 15 k-points, spin-polarised): 28 s on 4 vCPUs (AMD EPYC).", "LDA relaxation (13 atoms, 15 k-points, 7 steps): 42 s on 4 vCPUs (AMD EPYC).", "LDA relaxation (13 atoms, 80 k-points, 2 steps): 11 s on 16 vCPUs (AMD EPYC).", "LDA single point with band energies (13 atoms, 20 k-points, bands at 57 k-points): 11 s on 16 vCPUs (AMD EPYC).", "LDA single point with band energies (13 atoms, 20 k-points, bands at 5 k-points): 17 s on 4 vCPUs (AMD EPYC).", "Together these used 12 vCPU-minutes."]}}